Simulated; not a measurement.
{"formula": "ZrPd5Sb", "space_group": "P4/mmm", "property": "plasma frequency and Fermi velocity", "method": {"name": "r²SCAN", "program": "The DFT code and BoltzTraP2 26.3.1", "known_error": "In our tests on 28 metals, its plasma frequencies missed the measured ones by 13% in the median and were mostly too high, most of all in the magnets Fe and FeSn, at 1.7 and 2.6 times the measured."}, "notes": ["BoltzTraP2 interpolated the bands from 405 irreducible k-points. The sums over the Fermi surface are at 300 K, without spin–orbit coupling. The plasma frequency is Drude's, unscreened. All electrons are taken to have one mean free path λ, which isn't calculated. Correlations that make electrons heavier are left out."], "structure": {"cell": {"a": 4.036, "c": 7.515}, "sites": [["Zr", "1a", 0, 0, 0], ["Pd", "1c", 0.5, 0.5, 0], ["Pd", "4i", 0, 0.5, 0.2617], ["Sb", "1d", 0.5, 0.5, 0.5]], "relaxed_in": "r²SCAN", "starting_structure": "a calculated one from the Alexandria database"}, "values": {"plasma_frequency_eV": 2.46, "rms_fermi_velocity_1e5_m_per_s": 3.74, "resistivity_times_mean_free_path_1e-16_ohm_m2": 33.5, "lowest_plasma_frequency_eV": 2.06, "highest_plasma_frequency_eV": 2.63, "resistivity_times_mean_free_path_along_best_axis_1e-16_ohm_m2": 27.2, "resistivity_times_mean_free_path_along_worst_axis_1e-16_ohm_m2": 63.0}, "ground_state": {"method": "r²SCAN", "program": "dft", "energy_above_hull_meV_per_atom": 29, "magnetic_order": "none"}, "notes_on_the_results": {"notes": ["The plasma frequency is 2.63 eV in the ab plane and 2.06 along c, with a root mean square of 2.46. On their own k-mesh, these sums have 0.29 states per eV and atom at the Fermi level.", "The resistivity times λ is 27.2 × 10⁻¹⁶ Ω m² in the ab plane and 63.0 along c, with a harmonic mean of 33.5."]}, "run_times": {"this_property": ["r²SCAN single point with band energies, 2 runs (7 atoms, 384 k-points): 12 s (bands at 72 k-points) and 14 s (bands at 160 k-points) on 4 vCPUs (AMD EPYC).", "r²SCAN single point with band energies, 3 runs (7 atoms, 384 k-points): from 7 s (bands at 405 k-points) to 13 s (bands at 320 k-points) on 16 vCPUs (AMD EPYC), summing to 33 s.", "BoltzTraP2, band interpolation and Boltzmann transport, 3 runs (7 atoms, 4 bands): from 5 s (72 irreducible k-points) to 5 s (405 irreducible k-points) on 4 vCPUs (AMD EPYC), summing to 15 s.", "Together these used 12 vCPU-minutes."]}}